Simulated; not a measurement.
{"series": "Exchange of F in MF6 with H2O, in the gas", "what_changes": "the central atom, M", "about": "These values are gathered from the members' own records, and the series may have further members that aren't given here. A pair of members is compared in the methods that have both. The methods disagree on it if two put it in opposite orders, each by more than any stated margin, and it's otherwise too close to tell if one is within that margin. Signs are counted likewise. A percentage is null where the mean size is within the margin. Agreement between methods doesn't show that they're right.", "quantities": [{"quantity": "the reaction's enthalpy at 298 K, in kJ/mol", "methods_and_checks": ["Single points, in Gaussian bases, on PBE0-D3(BJ) structures, with shared vibrational and spin–orbit terms. CCSD(T) is in a triple-zeta basis, with MP2's correction to quadruple zeta. A member may never have been made. The check that follows covers only the members that are marked as within it. On 30 measured exchange enthalpies (nearly all the mean, per ligand, of replacing all of a centre's halides, methyls or hydrides with HF or water), ωB97M-V is off by a mean of 5 kJ/mol (11%), and passes the marks that were set beforehand."], "members": [{"member": "MoF6", "ωB97M-V": 14.0, "PBE0-D3(BJ)": 10.8, "r²SCAN-D4": 17.1, "ωB97M(2)": 13.8, "CCSD(T)": 5.4}, {"member": "WF6", "ωB97M-V": 18.3, "PBE0-D3(BJ)": 15.3, "r²SCAN-D4": 21.3, "ωB97M(2)": 17.9, "CCSD(T)": 15.2}, {"member": "ReF6", "note": "ReF6 has a degenerate ground state, whose spin–orbit lowering (about 17 kJ/mol to first order) is treated only roughly, and may be missed in part or wholly. Every method shares that error.", "ωB97M-V": 0.3, "PBE0-D3(BJ)": -1.9, "r²SCAN-D4": 5.7, "ωB97M(2)": -2.5, "CCSD(T)": -9.2}], "agreement": {"margin": 4.0, "all methods": {"on_each_member's_sign": {"agree": 2, "disagree": 1}, "on_each_pair's_order": {"agree": 3, "disagree": 0}}, "PBE0-D3(BJ) against ωB97M-V": {"on_each_member's_sign": {"agree": 2, "disagree": 0, "too_close_to_tell": 1}, "on_each_pair's_order": {"agree": 3, "disagree": 0}, "mean_difference": -2.8, "mean_absolute_difference_as_percent_of_the_mean_size": 25.8, "mean_absolute_difference_in_changes_between_members_as_percent_of_their_mean_size": 5.6}, "r²SCAN-D4 against ωB97M-V": {"on_each_member's_sign": {"agree": 2, "disagree": 0, "too_close_to_tell": 1}, "on_each_pair's_order": {"agree": 3, "disagree": 0}, "mean_difference": 3.83, "mean_absolute_difference_as_percent_of_the_mean_size": 35.3, "mean_absolute_difference_in_changes_between_members_as_percent_of_their_mean_size": 13.3}, "ωB97M(2) against ωB97M-V": {"on_each_member's_sign": {"agree": 2, "disagree": 0, "too_close_to_tell": 1}, "on_each_pair's_order": {"agree": 3, "disagree": 0}, "mean_difference": -1.13, "mean_absolute_difference_as_percent_of_the_mean_size": 10.4, "mean_absolute_difference_in_changes_between_members_as_percent_of_their_mean_size": 14.4}, "CCSD(T) against ωB97M-V": {"on_each_member's_sign": {"agree": 2, "disagree": 0, "too_close_to_tell": 1}, "on_each_pair's_order": {"agree": 3, "disagree": 0}, "mean_difference": -7.07, "mean_absolute_difference_as_percent_of_the_mean_size": 65.0, "mean_absolute_difference_in_changes_between_members_as_percent_of_their_mean_size": 35.6}}}, {"quantity": "the saddle point's enthalpy over the separate reactants at 298 K, in kJ/mol", "methods_and_checks": ["Single points, in Gaussian bases, on PBE0-D3(BJ) structures, with shared vibrational and spin–orbit terms. CCSD(T) is in a triple-zeta basis, with MP2's correction to quadruple zeta. A member may never have been made. The check that follows covers only the members that are marked as within it. A check on 9 measured activation energies (of β-hydride elimination from alkyls of B, Al and Ga, and of the decay of SiH4, Si2H6 and GeH4) missed its marks, as only 5 gave a saddle in PBE0. With ωB97M-V added for such saddles, 9 of the same cases give one, and ωB97M-V is off by a mean of 10 kJ/mol (6.3%), and most on Si2H6, whose saddle lies under its products. Its changes between like molecules are 83% off, and too few are clear for a verdict. Any complex of the two reactants isn't calculated here. Where a Lewis acid meets a base such as NH3 or H2O, the barrier from their complex can be higher by 100 kJ/mol or more."], "members": [{"member": "MoF6", "ωB97M-V": 60.5, "PBE0-D3(BJ)": 59.2, "r²SCAN-D4": 48.1, "ωB97M(2)": 67.7, "CCSD(T)": 62.5}, {"member": "WF6", "ωB97M-V": 68.8, "PBE0-D3(BJ)": 68.0, "r²SCAN-D4": 59.4, "ωB97M(2)": 72.2, "CCSD(T)": 78.5}, {"member": "ReF6", "note": "ReF6 has a degenerate ground state, whose spin–orbit lowering (about 17 kJ/mol to first order) is treated only roughly, and may be missed in part or wholly. Every method shares that error.", "ωB97M-V": 62.1, "PBE0-D3(BJ)": 62.5, "r²SCAN-D4": 56.3, "ωB97M(2)": 66.9, "CCSD(T)": 68.5}], "agreement": {"margin": 4.0, "all methods": {"on_each_member's_sign": {"agree": 3, "disagree": 0}, "on_each_pair's_order": {"agree": 1, "disagree": 0, "too_close_to_tell": 2}}, "PBE0-D3(BJ) against ωB97M-V": {"on_each_member's_sign": {"agree": 3, "disagree": 0}, "on_each_pair's_order": {"agree": 2, "disagree": 0, "too_close_to_tell": 1}, "mean_difference": -0.567, "mean_absolute_difference_as_percent_of_the_mean_size": 1.3, "mean_absolute_difference_in_changes_between_members_as_percent_of_their_mean_size": 20.5}, "r²SCAN-D4 against ωB97M-V": {"on_each_member's_sign": {"agree": 3, "disagree": 0}, "on_each_pair's_order": {"agree": 1, "disagree": 0, "too_close_to_tell": 2}, "mean_difference": -9.2, "mean_absolute_difference_as_percent_of_the_mean_size": 14.4, "mean_absolute_difference_in_changes_between_members_as_percent_of_their_mean_size": 79.5}, "ωB97M(2) against ωB97M-V": {"on_each_member's_sign": {"agree": 3, "disagree": 0}, "on_each_pair's_order": {"agree": 2, "disagree": 0, "too_close_to_tell": 1}, "mean_difference": 5.13, "mean_absolute_difference_as_percent_of_the_mean_size": 8.0, "mean_absolute_difference_in_changes_between_members_as_percent_of_their_mean_size": 45.8}, "CCSD(T) against ωB97M-V": {"on_each_member's_sign": {"agree": 3, "disagree": 0}, "on_each_pair's_order": {"agree": 2, "disagree": 0, "too_close_to_tell": 1}, "mean_difference": 6.03, "mean_absolute_difference_as_percent_of_the_mean_size": 9.5, "mean_absolute_difference_in_changes_between_members_as_percent_of_their_mean_size": 92.8}}}]}